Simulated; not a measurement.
{"formula": "LaMg4Co", "space_group": "Pmma", "property": "relaxed structure and formation energy", "method": {"name": "r²SCAN", "program": "dft", "known_error": "On alloys and other crystals with few anions or none in our tests, it missed measured formation enthalpies by 0.05 eV per atom and volumes by 1.5% on average. Its competing phases and elements may have used any of our builds. Put on one zero, their energies agreed within 0.13 meV per atom in nine of ten, but about one magnetic run in fifty ended in another state."}, "notes": ["A learned potential took the relaxation's first steps, and DFT finished it. No distortion of lower symmetry was looked for, except any that an order of spins or orbitals brings, so the crystal may be unstable against one.", "The hull is built from a list of measured and predicted phases of these elements, in the same method. Most of those were relaxed by a learned potential and then loosely by DFT, which in a few left the potential's cell as it was.", "In our tests the cohesive energies of 22 transition metals missed by 0.4 eV per atom on average, and a compound carries its elements' errors in proportion.", "The states at the Fermi level are averaged over about 0.1 eV.", "A label such as Mg1 counts that element's sites, in the structure's order.", "The formation energy is relative to double hcp La, hcp Mg and ferromagnetic fcc Co (lower in r²SCAN than its usual form).", "Our list of phases has no other structure of this formula, so none was compared.", "r²SCAN puts the magnetic metals Cr, Fe and Co too low in energy beside many of their compounds, so one that has been made can seem unstable, most of all where that element is among its competing phases. In our tests, the formation energies of CoSb, Co₂P, Zr₂Co, HfCo₂, FeGe, FeSi and Cr₃Si lay about 0.1 to 0.2 eV per atom above measured ones, but those of Pt's alloys with Cr or Fe (CrPt₃, FePt, FePt₃ and Fe₃Pt) lay about as far below."], "values": {"formation_energy_eV_per_atom": -0.01, "energy_above_hull_meV_per_atom": 100, "cohesive_energy_eV_per_atom": 2.59, "band_gap_eV": 0.0, "states_at_fermi_level_per_eV_per_atom": 0.46, "unenhanced_sommerfeld_coefficient_mJ_per_K2_per_mol_of_atoms": 1.07, "density_g_per_cm3": 3.6, "volume_Å3_per_atom": 22.66, "magnetic_order": "none", "dimensions_of_bonding": 3, "is_polar": false, "nearest_neighbours_Å": {"La–Co": 2.24, "Mg–Co": 2.7, "Mg–Mg": 2.86}, "neighbours": {"La": "1 Co at 2.24 Å and 12 Mg at 3.38 to 3.79 Å", "Mg1": "2 Co at 2.70 Å (180° apart) and 8 Mg (4 at 3.10 and 4 at 3.16 Å)", "Mg2": "8 Mg (2 at 2.86, 4 at 3.10 and 2 at 3.11 Å), 2 Co at 3.10 Å and 2 La at 3.69 Å", "Mg3": "2 Co at 2.80 Å, 6 Mg (1 at 2.86, 2 at 3.11 and 3 at 3.16 Å) and 4 La (2 at 3.38 and 2 at 3.60 Å)", "Co": "1 La at 2.24 Å and 8 Mg (2 at 2.70, 4 at 2.80 and 2 at 3.10 Å)"}, "lowest_mixture_of_other_formulas": [{"formula": "LaMg3", "space_group": "Fm-3m", "share_of_atoms": 0.545, "formation_energy_eV_per_atom": -0.152, "structure_is_from": "the Materials Project"}, {"formula": "La2Mg17", "space_group": "P6_3/mmc", "share_of_atoms": 0.288, "formation_energy_eV_per_atom": -0.093, "structure_is_from": "the Materials Project"}, {"formula": "Co", "share_of_atoms": 0.167}], "energy_above_that_mixture_meV_per_atom": 100}, "structure": {"cell": {"a": 8.185, "b": 4.617, "c": 7.195}, "sites": [["La", "2e", 0.25, 0, 0.4427], ["Mg", "2a", 0, 0, 0], ["Mg", "2f", 0.25, 0.5, 0.0421], ["Mg", "4j", 0.0601, 0.5, 0.7086], ["Co", "2e", 0.25, 0, 0.7543]], "relaxed_in": "r²SCAN", "before_relaxation": {"source": "a calculated one from the Alexandria database", "space_group": "Pmma", "cell": {"a": 8.348, "b": 4.521, "c": 7.245}, "sites": [["La", "2e", 0.25, 0, 0.4348], ["Mg", "2a", 0, 0, 0], ["Mg", "2f", 0.25, 0.5, 0.0429], ["Mg", "4j", 0.0606, 0.5, 0.707], ["Co", "2e", 0.25, 0, 0.7616]]}}, "notes_on_the_results": {"notes": ["The relaxed crystal is itself among the listed phases, one from Alexandria.", "No lower state came from starting with parallel or opposed spins."]}, "run_times": {"relaxation_and_ground_state": ["The learned potential PET-OMat, first guess at the structure, which DFT may not use (12 atoms): 11 s on 4 vCPUs (AMD EPYC).", "r²SCAN single point, 7 runs (12 atoms): from 13 s (128 k-points, light settings) to 37 s (128 k-points, spin-polarised, light settings) on 4 vCPUs, summing to 3.0 min.", "r²SCAN single point, 4 runs (24 atoms, 64 k-points, spin-polarised, light settings): 16 to 23 s each on 16 vCPUs (AMD EPYC), summing to 79 s.", "r²SCAN relaxation (12 atoms, 144 k-points, 6 steps): 17 s on 16 vCPUs (AMD EPYC).", "r²SCAN single point with band energies (12 atoms, 168 k-points, bands at 170 k-points): 14 s on 16 vCPUs (AMD EPYC).", "Together these used 42 vCPU-minutes."]}}